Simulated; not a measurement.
{"formula": "ScVF7", "space_group": "Cmcm", "property": "magnetic ground state among collinear orders", "method": {"name": "r²SCAN+U (U = 1 eV on V)", "program": "dft", "known_error": "On oxides and halides with a U in our tests, it told rightly whether a magnet has a net moment or is an antiferromagnet in 158 of 184, missed measured ordered moments by 0.3 μB on average, and gave an order to 10 of 11 that really have none. Its competing phases and elements may have used one too. Put on one zero, their energies agreed within 0.13 meV per atom in nine of ten, but about one magnetic run in fifty ended in another state."}, "notes": ["The moments are spins alone, and a site's is that within a sphere whose radius is about 0.4 of its atom's shortest bond.", "A label such as F3 counts that element's sites, in the structure's order.", "In our tests on five chlorides and bromides, the gap in r²SCAN with a U was up to 1.5 eV too narrow. We have tested no fluoride, whose gap may be several eV too narrow.", "A U can give moments to a compound with one d electron that really has none, as it does the metal SrVO₃, and VO₂, whose ions really pair."], "caution": "Some of these results are doubtful; see the notes after them.", "structure": {"cell": {"a": 5.653, "b": 15.289, "c": 5.296}, "sites": [["Sc", "4c", 0, 0.1009, 0.25], ["V", "4c", 0, 0.3652, 0.25], ["F", "4a", 0, 0, 0], ["F", "4c", 0, 0.2466, 0.25], ["F", "4c", 0, 0.4788, 0.25], ["F", "16h", 0.2359, 0.3624, 0.5007]], "relaxed_in": "r²SCAN+U (U = 1 eV on V)", "starting_structure": "a guess, made by putting other elements into another crystal's structure, and relaxing or resizing it with learned potentials"}, "values": {"magnetic_order": "antiferromagnetic", "kind_of_order_is_decided_in_this_method": true, "net_moment_μB_per_formula_unit": 0.0, "site_moments_μB": {"V": [0.75, -0.75], "F3": [0.04, -0.04]}, "list_of_orders": [{"order": "the ground state's order (spins opposed in half of the V–V pairs at 4.90 Å, half at 5.24 Å and all at 5.65 Å)", "energy_meV_per_magnetic_atom": -1.2}, {"order": "spins opposed in half of the V–V pairs at 4.90 Å, half at 5.24 Å and none at 5.65 Å", "energy_meV_per_magnetic_atom": -0.7}, {"order": "spins opposed in all of the V–V pairs at 4.90 Å, half at 5.24 Å and all at 5.65 Å", "energy_meV_per_magnetic_atom": -0.4}, {"order": "spins opposed in none of the V–V pairs at 4.90 Å, half at 5.24 Å and all at 5.65 Å", "energy_meV_per_magnetic_atom": -0.4}, {"order": "parallel spins", "energy_meV_per_magnetic_atom": 0}]}, "ground_state": {"method": "r²SCAN+U", "program": "dft", "energy_above_hull_meV_per_atom": 0}, "notes_on_the_results": {"notes": ["By their coarse meshes of k-points, the list's energies can be several meV off.", "The crystal's relaxation began in space group P2_1/m with 18 atoms in the primitive cell, and ended within 0.03 Å of the higher symmetry of space group Cmcm.", "Spins are opposed in half of the V–V pairs at 4.90 Å and in half at 5.24 Å.", "This is the lowest state found from nine collinear starts. The list's distances and energies, per V, are from rougher runs with fewer k-points, on the structure relaxed from parallel spins. With the two compared states relaxed and with the full k-points, this state lies 1.2 meV per V below parallel spins. The list leaves out further states, from 0.0 up.", "The electrons with a U may settle in several states, and this is the lowest that a search found in this cell."]}}